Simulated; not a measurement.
{"formula": "RbHg3Br7", "space_group": "C2/m", "property": "electric field gradients and quadrupole couplings", "method": {"name": "r²SCAN+rVV10", "program": "dft", "known_error": "These runs use's own PAW data, which differ from the ground state's."}, "notes": ["The gradients are for atoms at rest. Vzz is the tensor's principal value of largest size. A coupling is the size of eQVzz/h, for the isotope's tabulated quadrupole moment Q (Stone, IAEA, INDC(NDS)-0833, 2021). A site's number counts its element's sites in the structure's order.", "Spin–orbit coupling is left out, which can move the gradients at and beside Hg. In our tests it moved some heavy elements' by next to nothing, and Bi's in Bi₂Se₃ by over half.", "The remaining notes are on the crystal's structure and ground state.", "The gap of a halide in r²SCAN+rVV10 is typically 25 to 35% too narrow, by our tests."], "values": {"sites": {"Rb": {"Vzz_1e21_V_per_m2": -5.6, "asymmetry": 0.17, "isotope": "87Rb", "quadrupole_coupling_size_MHz": 18.1, "highest_NQR_line_MHz": 9.08}, "Hg1": {"Vzz_1e21_V_per_m2": -48.5, "asymmetry": 0.17, "Vzz_axis": "towards a neighbouring Br", "isotope": "201Hg", "quadrupole_coupling_size_MHz": 454, "highest_NQR_line_MHz": 228}, "Hg2": {"Vzz_1e21_V_per_m2": -44.0, "asymmetry": 0.48, "Vzz_axis": "towards a neighbouring Br", "isotope": "201Hg", "quadrupole_coupling_size_MHz": 411, "highest_NQR_line_MHz": 213}, "Br1": {"Vzz_1e21_V_per_m2": 25.1, "asymmetry": 0.25, "isotope": "79Br", "quadrupole_coupling_size_MHz": 187, "highest_NQR_line_MHz": 94.6}, "Br2": {"Vzz_1e21_V_per_m2": 44.6, "asymmetry": 0.01, "isotope": "79Br", "quadrupole_coupling_size_MHz": 333, "highest_NQR_line_MHz": 166}, "Br3": {"Vzz_1e21_V_per_m2": 44.1, "asymmetry": 0.1, "isotope": "79Br", "quadrupole_coupling_size_MHz": 329, "highest_NQR_line_MHz": 165}}}, "structure": {"cell": {"a": 9.218, "b": 11.412, "c": 6.67, "beta": 95.72}, "sites": [["Rb", "2a", 0, 0, 0], ["Hg", "2b", 0, 0.5, 0], ["Hg", "4h", 0, 0.2627, 0.5], ["Br", "2c", 0, 0, 0.5], ["Br", "4i", 0.3432, 0, 0.2802], ["Br", "8j", 0.1615, 0.2838, 0.2221]], "relaxed_in": "r²SCAN+rVV10", "starting_structure": "a calculated one from the Alexandria database"}, "ground_state": {"method": "r²SCAN+rVV10", "program": "dft", "energy_above_hull_meV_per_atom": 24, "magnetic_order": "none"}, "notes_on_the_results": {"notes": ["We haven't compared a gradient at Hg1 and Hg2 with measurement, so the known error doesn't cover it."]}, "run_times": {"this_property": ["r²SCAN+rVV10 single point with electric field gradients (11 atoms, 120 k-points): 33 s on 4 vCPUs (Intel Xeon)."]}}